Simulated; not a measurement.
{"formula": "ScTa2Mn9", "space_group": "R-3m", "property": "electric field gradients and quadrupole couplings", "method": {"name": "r²SCAN", "program": "dft", "known_error": "In our tests on 74 crystals, none a known magnet or with a U, 83 quadrupole couplings lay typically 10% from the measured ones, but small ones can be far off, and in four salts with nearly degenerate d orbitals Fe's Mössbauer splittings were mostly 1.6 to 3 times too large."}, "notes": ["The gradients are for atoms at rest. Vzz is the tensor's principal value of largest size. A coupling is the size of eQVzz/h, for the isotope's tabulated quadrupole moment Q (Stone, IAEA, INDC(NDS)-0833, 2021). A site's number counts its element's sites in the structure's order.", "Spin–orbit coupling is left out, which can move the gradients at and beside Ta. In our tests it moved some heavy elements' by next to nothing, and Bi's in Bi₂Se₃ by over half.", "The remaining notes are on the crystal's structure and ground state.", "r²SCAN can give a metal moments that are too large, or that the real one lacks, and can choose the wrong order.", "r²SCAN's large moments on Mn made several metals' volumes over 5% too large in our tests."], "caution": "Some of these results are doubtful; see the notes after them.", "values": {"sites": {"Sc": {"Vzz_1e21_V_per_m2": -0.91, "asymmetry": 0.62, "Vzz_axis": "towards a neighbouring Mn", "isotope": "45Sc", "quadrupole_coupling_size_MHz": 4.83, "highest_NQR_line_MHz": 0.993}, "Ta": {"Vzz_1e21_V_per_m2": -3.44, "asymmetry": 0.71, "isotope": "181Ta", "quadrupole_coupling_size_MHz": 264, "highest_NQR_line_MHz": 53.4}, "Mn1": {"Vzz_1e21_V_per_m2": -3.56, "asymmetry": 0.41, "isotope": "55Mn", "quadrupole_coupling_size_MHz": 28.4, "highest_NQR_line_MHz": 8.28}, "Mn2": {"Vzz_1e21_V_per_m2": -3.82, "asymmetry": 0.14, "isotope": "55Mn", "quadrupole_coupling_size_MHz": 30.5, "highest_NQR_line_MHz": 9.11}, "Mn3": {"Vzz_1e21_V_per_m2": -2.26, "asymmetry": 0.45, "isotope": "55Mn", "quadrupole_coupling_size_MHz": 18.0, "highest_NQR_line_MHz": 5.22}}}, "structure": {"cell": {"a": 5.029, "c": 24.279}, "sites": [["Sc", "3a", 0, 0, 0], ["Ta", "6c", 0, 0, 0.142], ["Mn", "3b", 0, 0, 0.5], ["Mn", "6c", 0, 0, 0.3371], ["Mn", "18h", 0.1617, 0.8383, 0.2465]], "relaxed_in": "r²SCAN", "starting_structure": "a calculated one from the Alexandria database"}, "ground_state": {"method": "r²SCAN", "program": "dft", "energy_above_hull_meV_per_atom": 75, "magnetic_order": "antiferromagnetic"}, "notes_on_the_results": {"notes": ["At Ta, Mn1, Mn2 and Mn3, a coarser mesh of k-points may change the gradient by up to a quarter, or by 0.04 × 10²¹ V/m² where it is small.", "The gradients are those of the magnetic state, whose order, uneven filling of the orbitals or slight distortion can give a site a gradient or an asymmetry that the structure's symmetry forbids. Where it makes a site's atoms differ, the largest is given. Vzz runs from −2.26 to +1.91 at Mn3. An NQR line leaves out the hyperfine field of that order, which would split it.", "The remaining notes are on the crystal's structure and ground state.", "In its magnetic order, a distortion strains the crystal by up to 1.2% and shifts atoms by up to 0.09 Å, which is averaged out in the structure that is given."]}, "run_times": {"this_property": ["r²SCAN single point with electric field gradients, 2 runs (24 atoms, spin-polarised): 3.0 min (270 k-points) and 11 min (600 k-points) on 16 vCPUs (AMD EPYC)."]}}